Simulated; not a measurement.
{"formula": "CsPbBr3", "space_group": "Pnma", "property": "effective masses", "method": {"name": "r²SCAN+rVV10 without spin–orbit coupling or phonons, as the bare bands' conductivity masses, averaged over each edge's carriers at 300 K", "program": "The DFT code and BoltzTraP2 26.3.1"}, "notes": ["A carrier's mass is the harmonic mean over directions.", "The distance to the next band is the least at one k-point, among the states within 0.1 eV of the edge.", "Spin–orbit coupling on its heavy atoms can change the masses markedly.", "The remaining notes are on the crystal's structure and ground state.", "A real form can lie above another if it is made at high pressure or temperature. DFT can also misrank two forms, as r²SCAN puts rutile above anatase, and hcp Co above bcc.", "Without spin–orbit coupling, the gap in r²SCAN+rVV10 of a halide of Tl or Pb is typically about 10% too narrow.", "With spin–orbit coupling a gap in r²SCAN+rVV10 is usually too narrow, so it needn't be nearer the real one than the gap without."], "caution": "Some of these results are doubtful; see the notes after them.", "structure": {"cell": {"a": 8.435, "b": 11.732, "c": 7.909}, "sites": [["Cs", "4c", 0.0725, 0.25, 0.4746], ["Pb", "4a", 0, 0, 0], ["Br", "4c", 0.4957, 0.25, 0.5696], ["Br", "8d", 0.196, 0.5361, 0.6892]], "relaxed_in": "r²SCAN+rVV10", "starting_structure": "a measured one from the Crystallography Open Database"}, "values": {"electron_mass_mₑ": 0.39, "electron_masses_by_direction_mₑ": {"along c": 0.32, "along a": 0.35, "along b": 0.59}, "electron_density_of_states_mass_mₑ": 0.47, "effective_density_of_conduction_states_at_300_K_per_cm3": 8.1e+18, "conduction_bottom_at": "Γ", "distance_to_the_next_conduction_band_eV": 0.0, "hole_mass_mₑ": 0.29, "hole_masses_by_direction_mₑ": {"along b": 0.25, "along c": 0.31, "along a": 0.32}, "hole_density_of_states_mass_mₑ": 0.28, "effective_density_of_valence_states_at_300_K_per_cm3": 3.6e+18, "valence_top_at": "Γ", "distance_to_the_next_valence_band_eV": 0.52}, "measured": ["Measured: hole mass 0.24 m_e (single crystal, angle-resolved photoelectron spectroscopy).", "Measured: hole mass 0.26 m_e (angle-resolved photoelectron spectroscopy)."], "ground_state": {"method": "r²SCAN+rVV10", "program": "dft", "energy_above_hull_meV_per_atom": 14, "magnetic_order": "none"}, "notes_on_the_results": {"notes": ["The remaining notes are on the crystal's structure and ground state.", "The crystal lies 14 meV per atom above another structure of this formula, one from the Materials Project in space group Pnma too but with its atoms arranged differently."], "on_the_method": {"known_error": "Spin–orbit coupling takes much of this crystal's gap, so these masses can be far off, which our tests don't cover."}}, "run_times": {"this_property": ["r²SCAN+rVV10 single point with band energies, 6 runs (20 atoms, 18 k-points): from 9 s (bands at 20 k-points) to 61 s (bands at 320 k-points) on 16 vCPUs (AMD EPYC), summing to 3.8 min.", "BoltzTraP2, band interpolation and Boltzmann transport (20 atoms, 6 bands, 611 irreducible k-points): 7 s on 4 vCPUs (AMD EPYC).", "Together these used 61 vCPU-minutes."]}}